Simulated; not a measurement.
{"series": "Core levels of the compounds MCl4, as free molecules", "what_changes": "the central atom M", "about": "These values are gathered from the members' own records, and the series may have further members that aren't given here. A pair of members is compared in the methods that have both. The methods disagree on it if two put it in opposite orders, each by more than any stated margin, and it's otherwise too close to tell if one is within that margin. Signs are counted likewise. A percentage is null where the mean size is within the margin. Agreement between methods doesn't show that they're right.", "quantities": [{"quantity": "Cl 2p3/2 binding energy from the vacuum level, in eV", "methods_and_checks": ["Plane-wave PAW DFT in VASP 6.6.1, as the difference of total energies with and without a core hole, corrected on a surface for the hole's periodic images. Each functional takes the same structure, which r²SCAN+rVV10 in our DFT code relaxed, mostly from a learned potential's proposal. Each element's binding energies are tied to one measured line, so the functionals' agreement on their size shows little, and it's their changes between members that test them. The runs have a frozen core, and on our test molecules r²SCAN's 2p shifts of Al, Si, P and S were on average 6 to 7% larger than all-electron PySCF's, by up to 0.6 eV, and some metals' were off by as large a share or more. A small shift whose initial- and final-state parts nearly cancel can be off by a larger one. A member with unlike atoms of an element gives the sort that its note names. Unless the quantity names an element, that atom can be of another element from one member to the next, as the one that binds comes first. Outside metals each face has its own zero, its vacuum level, so a change of binding energy between faces includes that of their potentials, and spectra wouldn't show it as it stands. Members can differ in their site and coverage, and their own records have the known errors."], "members": [{"member": "CCl4", "note": "2p3/2 of Cl bonded to C", "r²SCAN": 206.87, "HSE06": 206.91, "RPBE": 206.76, "PBEsol": 206.86}, {"member": "SiCl4", "note": "2p3/2 of Cl bonded to Si", "r²SCAN": 206.72, "HSE06": 206.72, "RPBE": 206.6, "PBEsol": 206.69}, {"member": "TiCl4", "note": "2p3/2 of Cl bonded to Ti", "r²SCAN": 206.03, "HSE06": 206.06, "RPBE": 205.91, "PBEsol": 206.03}, {"member": "GeCl4", "note": "2p3/2 of Cl bonded to Ge", "r²SCAN": 206.52, "HSE06": 206.53, "RPBE": 206.41, "PBEsol": 206.5}, {"member": "ZrCl4", "note": "2p3/2 of Cl bonded to Zr; its sort is unchecked against measurements", "r²SCAN": 206.0, "HSE06": 206.03, "RPBE": 205.9, "PBEsol": 206.01}, {"member": "SnCl4", "note": "2p3/2 of Cl bonded to Sn", "r²SCAN": 206.28, "HSE06": 206.28, "RPBE": 206.16, "PBEsol": 206.26}, {"member": "HfCl4", "note": "2p3/2 of Cl bonded to Hf; its sort is unchecked against measurements", "r²SCAN": 206.13, "HSE06": 206.15, "RPBE": 206.03, "PBEsol": 206.14}], "agreement": {"margin": 0.1, "all methods": {"on_each_member's_sign": {"agree": 7, "disagree": 0}, "on_each_pair's_order": {"agree": 19, "disagree": 0, "too_close_to_tell": 2}}, "HSE06 against r²SCAN": {"on_each_member's_sign": {"agree": 7, "disagree": 0}, "on_each_pair's_order": {"agree": 19, "disagree": 0, "too_close_to_tell": 2}, "mean_difference": 0.0186, "mean_absolute_difference_as_percent_of_the_mean_size": 0.0, "mean_absolute_difference_in_changes_between_members_as_percent_of_their_mean_size": 4.6}, "RPBE against r²SCAN": {"on_each_member's_sign": {"agree": 7, "disagree": 0}, "on_each_pair's_order": {"agree": 19, "disagree": 0, "too_close_to_tell": 2}, "mean_difference": -0.111, "mean_absolute_difference_as_percent_of_the_mean_size": 0.1, "mean_absolute_difference_in_changes_between_members_as_percent_of_their_mean_size": 2.5}, "PBEsol against r²SCAN": {"on_each_member's_sign": {"agree": 7, "disagree": 0}, "on_each_pair's_order": {"agree": 19, "disagree": 0, "too_close_to_tell": 2}, "mean_difference": -0.00857, "mean_absolute_difference_as_percent_of_the_mean_size": 0.0, "mean_absolute_difference_in_changes_between_members_as_percent_of_their_mean_size": 4.6}}}]}